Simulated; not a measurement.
{"formula": "Ba4InGe", "space_group": "P-1", "property": "relaxed structure and formation energy", "method": {"name": "r²SCAN", "program": "dft", "known_error": "On alloys and other crystals with few anions or none in our tests, it missed measured formation enthalpies by 0.05 eV per atom and volumes by 1.5% on average. Its competing phases and elements may have used any of our builds. Put on one zero, their energies agreed within 0.13 meV per atom in nine of ten, but about one magnetic run in fifty ended in another state."}, "notes": ["A learned potential took the relaxation's first steps, and DFT finished it. No distortion of lower symmetry was looked for, except any that an order of spins or orbitals brings, so the crystal may be unstable against one.", "The hull is built from a list of measured and predicted phases of these elements, in the same method. Most of those were relaxed by a learned potential and then loosely by DFT, which in a few left the potential's cell as it was.", "The states at the Fermi level are averaged over about 0.1 eV.", "A label such as Ba1 counts that element's sites, in the structure's order.", "The formation energy is relative to bcc Ba, tetragonal In and diamond Ge.", "Our list of phases has no other structure of this formula, so none was compared."], "caution": "Some of these results are doubtful; see the notes after them.", "values": {"formation_energy_eV_per_atom": -0.487, "energy_above_hull_meV_per_atom": 52, "cohesive_energy_eV_per_atom": 2.89, "band_gap_eV": 0.0, "states_at_fermi_level_per_eV_per_atom": 0.3, "unenhanced_sommerfeld_coefficient_mJ_per_K2_per_mol_of_atoms": 0.72, "density_g_per_cm3": 4.66, "volume_Å3_per_atom": 43.75, "magnetic_order": "ferrimagnetic", "kind_of_order_is_decided_in_this_method": true, "net_moment_μB_per_formula_unit": 0.0, "dimensions_of_bonding": 3, "is_polar": false, "nearest_neighbours_Å": {"Ge–Ge": 2.67, "Ba–Ge": 3.37, "Ba–In": 3.67}, "neighbours": {"Ba1": "2 Ge at 3.38 and 3.39 Å, 2 In at 3.67 and 3.81 Å and 7 Ba at 3.87 to 4.38 Å", "Ba2": "2 Ge at 3.54 and 3.97 Å, 2 In at 3.69 and 3.70 Å and 8 Ba at 3.97 to 4.44 Å", "Ba3": "2 Ge at 3.40 and 3.45 Å (46° apart), 3 In (1 at 3.85, 1 at 3.91 and 1 at 4.23 Å) and 8 Ba at 3.99 to 4.61 Å", "Ba4": "2 Ge at 3.37 and 3.38 Å, 2 In at 3.70 and 3.82 Å and 9 Ba at 4.07 to 4.61 Å", "In": "9 Ba at 3.67 to 4.23 Å", "Ge": "1 Ge at 2.67 Å and 8 Ba (7 at 3.37 to 3.54 and 1 at 3.97 Å)"}, "lowest_mixture_of_other_formulas": [{"formula": "Ba2Ge", "space_group": "Pnma", "share_of_atoms": 0.5, "formation_energy_eV_per_atom": -0.64, "structure_is_from": "the Materials Project"}, {"formula": "Ba28In11", "space_group": "Imm2", "share_of_atoms": 0.382, "formation_energy_eV_per_atom": -0.395, "structure_is_by_analogy": true}, {"formula": "BaIn", "space_group": "Cmcm", "share_of_atoms": 0.118, "formation_energy_eV_per_atom": -0.579, "structure_is_from": "the Materials Project"}], "energy_above_that_mixture_meV_per_atom": 52}, "structure": {"cell": {"a": 7.032, "b": 8.862, "c": 9.656, "alpha": 113.39, "beta": 102.43, "gamma": 96.9}, "sites": [["Ba", "2i", 0.0315, 0.2737, 0.4607], ["Ba", "2i", 0.0961, 0.2176, 0.8553], ["Ba", "2i", 0.3951, 0.6143, 0.2623], ["Ba", "2i", 0.438, 0.0802, 0.2109], ["In", "2i", 0.2087, 0.6422, 0.8698], ["Ge", "2i", 0.3077, 0.9957, 0.4935]], "relaxed_in": "r²SCAN", "before_relaxation": {"source": "a calculated one from the Alexandria database", "space_group": "C2/c", "cell": {"a": 10.681, "b": 15.675, "c": 7.563, "beta": 118.42}, "sites": [["Ba", "8f", 0.1155, 0.169, 0.0726], ["Ba", "8f", 0.2115, 0.4373, 0.2996], ["In", "4e", 0, 0.6335, 0.25], ["Ge", "4e", 0, 0.0018, 0.25]]}}, "notes_on_the_results": {"notes": ["The crystal's relaxation began in space group C2/c with 12 atoms in the primitive cell, and didn't keep that symmetry.", "DFT often gives a metal weak moments that the real one lacks, so this one's may not be real."]}, "run_times": {"relaxation_and_ground_state": ["The learned potential PET-MAD, first guess at the structure, which DFT may not use (12 atoms): 11 s on 4 vCPUs (AMD EPYC).", "r²SCAN single point, 2 runs (12 atoms): 19 s (60 k-points, light settings) and 38 s (3×3×3 k-mesh, spin-polarised) on 4 vCPUs (AMD EPYC).", "r²SCAN single point, 25 runs (spin-polarised): from 11 s (12 atoms, 80 k-points, light settings) to 76 s (24 atoms, 40 k-points, light settings) on 16 vCPUs (AMD EPYC), summing to 12 min.", "r²SCAN relaxation, 20 runs (spin-polarised): from 52 s (12 atoms, 80 k-points, 5 steps) to 14 min (24 atoms, 96 k-points, 17 steps) on 16 vCPUs (AMD EPYC), summing to 76 min.", "r²SCAN single point with band energies, 3 runs (12 atoms, 175 k-points, spin-polarised): from 57 s (bands at 75 k-points) to 2.2 min (bands at 294 k-points) on 16 vCPUs (AMD EPYC), summing to 4.4 min.", "Together these used 25 vCPU-hours."]}}